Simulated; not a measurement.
{"formula": "Ca4Pt3Ge", "space_group": "Pmm2", "property": "orbital make-up of the electronic states", "method": {"name": "r²SCAN, with Löwdin's projections of the states", "program": "our DFT code", "known_error": "In our tests on 61 crystals, our DFT code and VASP agreed within 0.05 eV on a centre and 1 point on a share nine times in ten, but another choice of orbitals often changes a share by 10 to 60% of itself, and typically moves a centre by 0.1 eV, or by 0.3 for an early metal's d and 0.7 for a metal's p."}, "notes": ["Our DFT code projects the states on free atoms' orbitals, made orthogonal by Löwdin's method, and our own script averages over energy, so counts and shares are approximate.", "A shell's centre is the mean energy of the middle 80% of its filled states, over all its element's atoms, and its marks are the means around their 10% and 90% points. Its count includes its share of the bonds, so a formally empty shell has one too.", "Energies are from the Fermi level, and states are counted down to −12 eV, or −17 for Ge 4s and Ge 4p. A shell may have gaps between its marks, so its centre is a mean and needn't be a level. Weight in a distant band can pull a mark far out, and the centre too.", "Densities of states are of both spins, and are converged to about 5%, except beside narrow peaks and in dips. Those at the Fermi level are averaged over about 0.1 eV, so beside a steep edge they take in its tail.", "The rest of the states lies in shells that aren't named, such as most elements' outer s, or in no orbital, as between the atoms. Most metals' empty p shells aren't projected on, so their neighbours' counts and shares take in part of that weight.", "The empty d shell of Ca is projected on for the shares, and not for the counts.", "The d shell of Ca is wide enough to take in part of the neighbours' states, so its weight at the Fermi level can be too high.", "These states are calculated without spin–orbit coupling, which would split Pt 5d."], "values": {"filled_shells": {"Pt 5d": {"electrons_per_atom": 9.4, "centre_eV": -2.9, "lower_mark_eV": -4.1, "upper_mark_eV": -1.5}, "Ge 4s": {"electrons_per_atom": 1.7, "centre_eV": -8.65, "lower_mark_eV": -9.7, "upper_mark_eV": -3.0}, "Ge 4p": {"electrons_per_atom": 3.6, "centre_eV": -2.55, "lower_mark_eV": -4.9, "upper_mark_eV": -0.4}}, "states_at_the_fermi_level_per_eV_per_atom": 0.47, "mean_states_per_eV_per_atom_in_ranges_from_the_fermi_level": {"−1.5 to 0 eV": 0.53, "−0.3 to 0 eV": 0.34, "0 to 0.3 eV": 0.48, "0 to 1.5 eV": 0.5}, "shares_at_the_fermi_level_percent": {"Ca 3d": 32, "Ge 4p": 29, "Pt 5d": 15, "the rest": 24}, "states_at_the_fermi_level_per_eV_per_atom_of_its_element": {"Ca 3d": 0.3, "Pt 5d": 0.19, "Ge 4s": 0.017, "Ge 4p": 1.08}}, "structure": {"cell": {"a": 4.098, "b": 4.391, "c": 10.598}, "sites": [["Ca", "1a", 0, 0, 0], ["Ca", "1b", 0, 0.5, 0.2998], ["Ca", "1c", 0.5, 0, 0.509], ["Ca", "1d", 0.5, 0.5, 0.7805], ["Pt", "1a", 0, 0, 0.7252], ["Pt", "1b", 0, 0.5, 0.5705], ["Pt", "1c", 0.5, 0, 0.1994], ["Ge", "1d", 0.5, 0.5, 0.0934]], "relaxed_in": "r²SCAN", "starting_structure": "a calculated one from the Alexandria database"}, "ground_state": {"method": "r²SCAN", "program": "our DFT code", "energy_above_hull_meV_per_atom": 74, "magnetic_order": "none"}, "notes_on_the_results": {"notes": ["Within 1.5 eV of the Fermi level the density of states, per eV and atom and averaged over about 0.1 eV, is highest (1.04) at −1.40 eV. Within 1.5 eV of the Fermi level it is lowest (0.28) at −0.50 eV."]}, "run_times": {"this_property": ["Our DFT code, r²SCAN single point with density of states, 2 runs (8 atoms, 288 k-points, 1,680-point k-mesh for the density of states): 49 to 54 s each on 16 vCPUs (Intel Xeon).", "Of these, the runs added for the analysis of the shells (methods run: r²SCAN) used 14 vCPU-minutes.", "Of these, the runs added for the analysis of the Fermi level (methods run: r²SCAN) used 13 vCPU-minutes.", "A calculation may also rest on runs that weren't added for it."]}}